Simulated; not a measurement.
{"formula": "BaSrMgAg", "space_group": "F-43m", "property": "relaxed structure and formation energy", "method": {"name": "r²SCAN", "program": "dft", "known_error": "On alloys and other crystals with few anions or none in our tests, it missed measured formation enthalpies by 0.05 eV per atom and volumes by 1.5% on average. Its competing phases and elements may have used any of our builds. Put on one zero, their energies agreed within 0.13 meV per atom in nine of ten, but about one magnetic run in fifty ended in another state."}, "notes": ["A learned potential took the relaxation's first steps, and DFT finished it. No distortion of lower symmetry was looked for, except any that an order of spins or orbitals brings, so the crystal may be unstable against one.", "The hull is built from a list of measured and predicted phases of these elements, in the same method. Most of those were relaxed by a learned potential and then loosely by DFT, which in a few left the potential's cell as it was.", "In our tests the cohesive energies of 22 transition metals missed by 0.4 eV per atom on average, and a compound carries its elements' errors in proportion.", "The states at the Fermi level are averaged over about 0.1 eV.", "Our list of phases has no other structure of this formula, so none was compared."], "values": {"formation_energy_eV_per_atom": -0.076, "energy_above_hull_meV_per_atom": 107, "cohesive_energy_eV_per_atom": 2.18, "band_gap_eV": 0.0, "states_at_fermi_level_per_eV_per_atom": 0.91, "unenhanced_sommerfeld_coefficient_mJ_per_K2_per_mol_of_atoms": 2.15, "density_g_per_cm3": 4.18, "volume_Å3_per_atom": 35.48, "magnetic_order": "none", "dimensions_of_bonding": 3, "is_polar": false, "nearest_neighbours_Å": {"Ba–Ag": 3.59, "Ba–Mg": 3.59, "Sr–Mg": 3.59}, "neighbours": {"Ba": "4 Mg at 3.59 Å, 4 Ag at 3.59 Å and 6 Sr at 4.14 Å", "Sr": "4 Mg at 3.59 Å, 4 Ag at 3.59 Å and 6 Ba at 4.14 Å", "Mg": "4 Sr at 3.59 Å and 4 Ba at 3.59 Å", "Ag": "4 Ba at 3.59 Å and 4 Sr at 3.59 Å"}, "lowest_mixture_of_other_formulas": [{"formula": "BaMg2", "space_group": "P6_3/mmc", "share_of_atoms": 0.375, "formation_energy_eV_per_atom": -0.097, "structure_is_from": "the Materials Project"}, {"formula": "SrAg", "space_group": "Pnma", "share_of_atoms": 0.367, "formation_energy_eV_per_atom": -0.289, "structure_is_from": "the Materials Project"}, {"formula": "BaSr3Ag4", "space_group": "Pm", "share_of_atoms": 0.133, "formation_energy_eV_per_atom": -0.28, "structure_is_by_analogy": true}, {"formula": "Ba13Sr2", "space_group": "P-1", "share_of_atoms": 0.125, "formation_energy_eV_per_atom": -0.022, "structure_is_from": "Alexandria"}], "energy_above_that_mixture_meV_per_atom": 107}, "structure": {"cell": {"a": 8.28}, "sites": [["Ba", "4a", 0, 0, 0], ["Sr", "4b", 0.5, 0.5, 0.5], ["Mg", "4c", 0.25, 0.25, 0.25], ["Ag", "4d", 0.75, 0.75, 0.75]], "relaxed_in": "r²SCAN", "before_relaxation": {"source": "a calculated one from the Alexandria database", "space_group": "F-43m", "cell": {"a": 8.296}, "sites": [["Ba", "4a", 0, 0, 0], ["Sr", "4b", 0.5, 0.5, 0.5], ["Mg", "4c", 0.25, 0.25, 0.25], ["Ag", "4d", 0.75, 0.75, 0.75]]}}, "notes_on_the_results": {"notes": ["The formation energy is relative to bcc Ba, fcc Sr (ferromagnetic in r²SCAN, unlike the real metal; the moments lower that metal by about 8 meV per Sr atom), hcp Mg and fcc Ag.", "No lower state came from starting with parallel or opposed spins."]}, "run_times": {"relaxation_and_ground_state": ["The learned potential PET-MAD, first guess at the structure, which DFT may not use (4 atoms): 12 s on 4 vCPUs (AMD EPYC).", "r²SCAN single point, 6 runs: from 5 s (4 atoms, 4×4×4 k-mesh, spin-polarised) to 30 s (8 atoms, 108 k-points, spin-polarised, light settings) on 4 vCPUs, summing to 86 s.", "r²SCAN relaxation, 2 runs (4 atoms, 7×7×7 k-mesh): 5 s (2 steps) and 14 s (4 steps) on 4 vCPUs.", "r²SCAN relaxation (4 atoms, 12×12×12 k-mesh, 3 steps): 12 s on 16 vCPUs (Intel Xeon).", "r²SCAN single point with band energies (4 atoms, 7×7×7 k-mesh, bands at 68 k-points): 13 s on 4 vCPUs (Intel Xeon).", "Together these used 12 vCPU-minutes."]}}